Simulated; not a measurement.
{"formula": "MgZnSe2", "space_group": "P-4m2", "property": "point defect", "of": {"defect": "Se vacancy"}, "method": {"name": "DD-RSH-CAM supercell at one k-point, with the atoms relaxed from where r²SCAN+rVV10 left them after a search in PBEsol, and corrected for its size, with r²SCAN+rVV10's changes of energy in a larger supercell of 96 atoms", "program": "VASP 6.6.1, with our DFT code for the band gap and the permittivities, and pydefect 0.10.1 for the correction", "known_error": "Seven anion vacancies' levels were 0.2 eV from measured ones on average; those tests had no larger supercell and no relaxation in the hybrid."}, "notes": ["Charges from +2 to −2 were calculated, in a supercell of 48 atoms whose images lie 10.8 Å apart. There, at one mean-value k-point, away from Γ, VASP relaxed 13 defect structures with PBEsol, and then, with r²SCAN+rVV10, the best at each charge that the defect held. A relaxation stops, often at its first step in the second functional, once it is predicted to gain under 4 meV more in the first or 8 meV in the second, and that gain is counted. One that runs out of steps may have up to 50 meV left. The size correction (after Kumagai and Oba) uses a static permittivity of 7.8 to 8.1 by axis.", "The remaining notes are on the crystal's structure and ground state.", "The gap in r²SCAN+rVV10 is typically 20 to 30% too narrow, by our tests."], "caution": "Some of these results are doubtful; see the notes after them.", "structure": {"cell": {"a": 4.08, "c": 5.817}, "sites": [["Mg", "1a", 0, 0, 0], ["Zn", "1c", 0.5, 0.5, 0.5], ["Se", "2g", 0, 0.5, 0.2629]], "relaxed_in": "r²SCAN+rVV10", "starting_structure": "an ordered model of a disordered alloy, made by putting other elements into a structure from the Materials Project or the Crystallography Open Database and relaxing it with the learned potential PET-OMat"}, "values": {"host_band_gap_eV": 3.73, "stable_charges": [2, 0, -1], "transition_levels": [{"charges": "+2/0", "above_valence_band_eV": 2.21, "below_conduction_band_eV": 1.52}, {"charges": "0/-1", "above_valence_band_eV": 3.43, "below_conduction_band_eV": 0.29}]}, "ground_state": {"method": "r²SCAN+rVV10", "program": "our DFT code", "energy_above_hull_meV_per_atom": 30, "magnetic_order": "none"}, "notes_on_the_results": {"notes": ["VASP then relaxed the perfect cell and five of the defect's structures in DD-RSH-CAM, on the same lattice but without dispersion forces. The perfect cell's atoms moved by up to 0.02 Å, which gained 0.05 eV, and the defect's structures were given the same moves beforehand. The valence-band top is the perfect cell's highest level, moved by r²SCAN's step from its k-point to the true top, and the gap of 3.7 eV is DD-RSH-CAM's by our DFT code. DD-RSH-CAM's share of exact exchange falls from 100% at short range to 19% at long range, which is the inverse of the crystal's electronic permittivity, and is half way between at 0.4 Å.", "With r²SCAN+rVV10, VASP also relaxed the states that are stable or nearly so in a larger supercell, of 96 atoms whose images lie 14.2 Å apart, and corrected them likewise. That changed their energies by +0.01 eV at +2, +0.05 eV at +1, +0.05 eV at 0, −0.08 eV at −1 and −0.16 eV at −2. DD-RSH-CAM wasn't run in that cell, and its energies at those charges are given the same changes. A still larger cell might move a level by up to as much again, either way.", "As the Fermi level rises through the gap, the defect's charge goes from +2 to 0, then −1. (+2/0) lies 2.21 eV above the valence-band top and 1.52 eV below the conduction-band bottom. It takes more than one electron at once (negative U), and there the charge +1 lies 0.17 eV higher. (0/−1) lies 3.43 eV above the valence-band top and 0.29 eV below the conduction-band bottom.", "Counting from the valence-band top, the study from r²SCAN+rVV10's energies, in HSE06's gap of 2.9 eV, has (+2/0) at 1.56 eV; (0/−1) at 2.71 eV. That puts (+2/0) 1.38 eV and (0/−1) 0.23 eV below HSE06's conduction-band bottom.", "At a charge of +2, its 2 nearest Zn (at first 2.47 Å away) move about 0.65 Å outwards, and its 2 nearest Mg (at first 2.54 Å away) move about 0.55 Å outwards. At a charge of 0, its 2 nearest Zn (at first 2.47 Å away) move by up to 0.6 Å outwards and 0.6 Å inwards, and its 2 nearest Mg (at first 2.54 Å away) move about 0.35 Å inwards. At a charge of −1, with one unpaired electron and 58% of the atoms' spin on two Zn, its 2 nearest Zn (at first 2.47 Å away) move about 0.45 Å inwards, and its 2 nearest Mg (at first 2.54 Å away) move about 0.55 Å inwards.", "The defect's own relaxation in DD-RSH-CAM gained 0.01 eV at +2, 0.01 eV at +1, 0.02 eV at 0, 0.02 eV at −1 and 0.02 eV at −2.", "The following capture's numbers are only for information, and aren't settled, since one of its two states isn't counted as stable. At a charge of 0 the defect can capture a hole from the valence-band top, which frees 2.04 eV. The atoms then move, by 10.3 amu^½ Å in mass-weighted distance, and give 1.23 eV to phonons, so the emission peaks at 0.81 eV. Of that relaxation, 0.15 eV is the correction for the cell's size, mostly for the ions' polarisation beyond it. The motion and its forces are only those within the cell. By the forces that set off that motion, the phonons' mean energy is 21 meV, and so the Huang–Rhys factor is 58. That makes the band 0.38 eV wide at half its height in the cold, and 0.61 eV at 300 K. The two states' parabolas cross 0.13 eV up, which is the classical barrier to capture without light. Any error in DD-RSH-CAM's gap passes into these energies. This capture is at the level (+1/0), 2.04 eV above the valence-band top and 1.68 eV below the conduction-band bottom. That isn't among the levels above, since the state at a charge of +1 misses being stable by 0.17 eV where it comes nearest. In that state, with one unpaired electron and 36% of the atoms' spin on two Mg, its 2 nearest Zn (at first 2.47 Å away) move about 0.5 Å outwards, and its 2 nearest Mg (at first 2.54 Å away) move about 0.15 Å inwards.", "The remaining notes are on the crystal's structure and ground state.", "Another structure of this formula, one from Alexandria in space group Pna2_1, lies 6 meV per atom below the crystal."]}, "run_times": {"this_property": ["Our DFT code, r²SCAN DFPT permittivity and Born charges with their ground state (4 atoms, 150 k-points, further k-points of its own for the field's response): 29 s on 4 vCPUs (AMD EPYC).", "Our DFT code, RPA@r²SCAN dielectric matrix at one q-point with its ground state (4 atoms, 4 k-points, 869 empty bands, 150 eV screening cutoff): 8 s on 4 vCPUs (AMD EPYC).", "Our DFT code, DD-RSH-CAM single point (4 atoms, 108 k-points): 15 s on 16 vCPUs (AMD EPYC).", "Our DFT code, DD-RSH-CAM's screened stand-in single point with band energies (4 atoms, 108 k-points, bands at 1 k-point): 17 s on 16 vCPUs (AMD EPYC).", "Our DFT code, r²SCAN single point, 2 runs (4 atoms): 5 s (96 k-points) and 6 s (392 k-points) on 4 vCPUs (AMD EPYC).", "Our DFT code, r²SCAN single point with band energies, 3 runs (4 atoms): from 4 s (96 k-points, bands at 3 k-points) to 8 s (96 k-points, bands at 78 k-points) on 4 vCPUs (AMD EPYC), summing to 17 s.", "Our DFT code, HSE06 single point with band energies (4 atoms, 108 k-points, bands at 1 k-point): 15 s on 16 vCPUs (AMD EPYC).", "Our DFT code, r²SCAN DFPT Γ-point phonons, permittivity and Born charges with their ground state (4 atoms, 150 k-points, further k-points of its own for the field's response): 31 s on 4 vCPUs (AMD EPYC).", "pydefect, finite-size charge corrections, 24 runs: 2 to 3 s each on 4 vCPUs, summing to 50 s.", "Its runs, timed or not, include those on the perfect crystal, and the semilocal search for the defect's structures."]}}